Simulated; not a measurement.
{"formula": "BaCaGa4O8", "space_group": "Imm2", "property": "Seebeck coefficient against doping and temperature", "of": {"carriers": "electrons"}, "method": {"name": "Boltzmann equation at a constant relaxation time, on r²SCAN's bands with spin–orbit coupling", "program": "The DFT code and BoltzTraP2 26.3.1"}, "notes": ["BoltzTraP2 interpolated the bands from 120 k-points that symmetry leaves distinct, and misses further points near the edges by about 2 meV.", "Each mass is that of one parabolic band with as many electrons and the same conductivity or Seebeck coefficient.", "The values without an axis are for grains of all orientations side by side.", "While one sign of carrier conducts, the coefficient depends on how the relaxation time changes with energy, and not on its length. The second set of values has scattering in proportion to the density of states, which in doped crystals missed measurements by more, nearly always falling short, and sometimes had the wrong sign.", "The highest power factor is sought among the dopings of 10¹⁷ to 10²¹ per cm³ that give the coefficient the carriers' own sign, and leave the Fermi level within 0.5 eV of the gap.", "Doping only moves the Fermi level in the static crystal's bands, which is crude at 10²¹ per cm³. Phonon drag and polarons are left out, and whether the crystal can be so doped or so heated isn't calculated.", "The remaining notes are on the crystal's structure and ground state.", "The gap in r²SCAN is typically 20 to 30% too narrow, by our tests."], "caution": "Some of these results are doubtful; see the notes after them.", "structure": {"cell": {"a": 8.235, "b": 9.185, "c": 5.159}, "sites": [["Ba", "2a", 0, 0, 0], ["Ca", "2b", 0, 0.5, 0.4207], ["Ga", "8e", 0.2084, 0.3325, 0.9495], ["O", "4c", 0.1925, 0, 0.5633], ["O", "4d", 0, 0.3262, 0.0786], ["O", "8e", 0.2047, 0.3345, 0.5918]], "relaxed_in": "r²SCAN", "starting_structure": "a measured one from the Crystallography Open Database"}, "values": {"net_doping_per_cm3": [1e+18, 1e+19, 1e+20, 1e+21], "seebeck_coefficient_microvolt_per_K": {"300 K": [-366, -180, -53, null], "600 K": [-457, -263, -100, null], "900 K": [-511, -315, -138, null]}, "seebeck_coefficient_with_scattering_by_density_of_states_microvolt_per_K": {"300 K": [-317, -139, -31, null], "600 K": [-407, -216, -65, null], "900 K": [-459, -264, -95, null]}, "seebeck_coefficient_by_axis_microvolt_per_K": {"a": {"300 K": [-366, -180, -52, null], "600 K": [-457, -263, -99, null], "900 K": [-510, -314, -138, null]}, "b": {"300 K": [-367, -180, -53, null], "600 K": [-457, -263, -100, null], "900 K": [-511, -315, -138, null]}, "c": {"300 K": [-366, -180, -53, null], "600 K": [-457, -263, -100, null], "900 K": [-511, -315, -138, null]}}, "conductivity_over_relaxation_time_1e18_per_ohm_m_s": {"300 K": [0.074, 0.74, 6.9, null], "600 K": [0.072, 0.71, 6.8, null], "900 K": [0.069, 0.69, 6.6, null]}, "conductivity_over_relaxation_time_by_axis_1e18_per_ohm_m_s": {"a": {"300 K": [0.067, 0.66, 6.1, null], "600 K": [0.064, 0.64, 6.0, null], "900 K": [0.062, 0.62, 5.9, null]}, "b": {"300 K": [0.077, 0.76, 7.1, null], "600 K": [0.074, 0.74, 7.0, null], "900 K": [0.072, 0.72, 6.9, null]}, "c": {"300 K": [0.079, 0.79, 7.4, null], "600 K": [0.077, 0.76, 7.2, null], "900 K": [0.074, 0.74, 7.1, null]}}, "fermi_level_above_the_conduction_band_bottom_eV": {"300 K": [-0.04, 0.03, 0.2, null], "600 K": [-0.14, -0.02, 0.19, null], "900 K": [-0.27, -0.08, 0.17, null]}, "conductivity_mass_in_electron_masses": {"300 K": [0.38, 0.38, 0.41, null], "600 K": [0.39, 0.39, 0.42, null], "900 K": [0.41, 0.41, 0.43, null]}, "seebeck_mass_in_electron_masses": {"300 K": [0.37, 0.37, 0.38, null], "600 K": [0.38, 0.38, 0.39, null], "900 K": [0.38, 0.38, 0.39, null]}, "highest_power_factor_over_relaxation_time_1e10_W_per_m_K2_s": {"300 K": 2.5, "600 K": 7.0, "900 K": 13}, "doping_at_that_power_factor_per_cm3": {"300 K": 2e+19, "600 K": 6e+19, "900 K": 1e+20}, "seebeck_coefficient_at_that_power_factor_microvolt_per_K": {"300 K": -129, "600 K": -131, "900 K": -136}, "gap_of_these_bands_eV": 3.84}, "ground_state": {"method": "r²SCAN", "program": "dft", "energy_above_hull_meV_per_atom": 0, "magnetic_order": "none"}, "notes_on_the_results": {"notes": ["The bands have a gap of 3.84 eV, against a gap of 3.84 eV without spin–orbit coupling.", "Within 0.3 eV of their bottom, the conduction bands have minima at Γ (one valley).", "A null Seebeck coefficient at one doping is where the Fermi level would lie over 0.5 eV beyond the gap, which wasn't calculated."], "on_the_method": {"known_error": "In our only tests with gaps over 1 eV in r²SCAN, on three oxides and TiCoSb, whose gaps reach 2.2 eV, it fell short of all 14 measured coefficients, typically by a third."}}, "run_times": {"this_property": ["r²SCAN+SOC single point with band energies, 3 runs (14 atoms, 45 k-points): from 17 s (bands at 27 k-points) to 41 s (bands at 70 k-points) on 16 vCPUs (AMD EPYC), summing to 83 s.", "BoltzTraP2, band interpolation and Boltzmann transport (14 atoms, 24 bands, 120 irreducible k-points): 8 s on 4 vCPUs (Intel Xeon).", "BoltzTraP2, band interpolation and search for valleys (14 atoms, 24 bands, 120 irreducible k-points): 3 s on 4 vCPUs (Intel Xeon).", "Together these used 23 vCPU-minutes."]}}